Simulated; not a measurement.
{"fragment": "MoN(CO)", "formula": "MoCNO", "face": "β-Mo₂N(001)", "about": "Part of a network of reactions for the thermal atomic layer deposition of Mo2N on itself. The slab was cut from the crystal at rev-vdW-DF2's lattice (a = 4.244, c = 7.987 Å), and is 10.3 Å thick, with its lowest 67% of atoms held and Mo and N outermost. In rev-vdW-DF2 it had the lowest surface energy of 12 endings with the film's own formula, of 8 low-index faces that aren't polar, each in its smallest cell. In rev-vdW-DF2's tests of this slab with Cl, CO and an adatom, a finer k-mesh than the energies' moved an energy of adsorption by up to 0.03 eV (1.3%), a wider cell (where the site was the same) by 0.01 eV (0.4%), and more held layers by 0.01 eV (0.6%), where the percentages are of those energies' mean size. In rev-vdW-DF2 3.5% of the bulk crystal's phonon modes are imaginary, down to 125i cm⁻¹, so it may distort, though this slab didn't. By that functional's static energies this ending would take up more N wherever the film is stable, so a lone fragment here binds to a face that would probably be partly covered. Vibrations are taken on a rigid slab, so by the reduced mass the stretch of a bond to one of its N, other than H's, can be a quarter or more too low. The film is taken to be this form of the crystal, though it may grow in another, or be amorphous.", "method": "Plane-wave PAW DFT. rev-vdW-DF2 made the structures and vibrations, from starts that learned potentials proposed, and r²SCAN+rVV10, optB88-vdW and RPBE are single points on those structures. optB88-vdW is close kin to rev-vdW-DF2, so their agreement shows little, and RPBE has no dispersion, so it binds large fragments too weakly. A star marks what is adsorbed. Each fragment is alone in its cell on a clean face, where a film that grows is crowded and rough. Energies are electronic, with no zero-point energy unless they say so. The slab is Mo72N36, with its lowest 72 atoms held, in a cell of 1.08 nm² by 27.5 Å, with a dipole correction. Its k-mesh is 2×2 shifted for structures and 3×3 shifted for energies, which are extrapolated from a Gaussian smearing of 0.2 eV. Each energy had a search for lower electronic states. rev-vdW-DF2's also tested for a magnet, and the other methods have spin only where it found one. Free molecules and solids were relaxed in rev-vdW-DF2 too, in cells and meshes of their own, and each method has one cutoff for them and the slab. Atoms count as bonded within 1.22 times the sum of their covalent radii plus 0.1 Å, and hollows of different stacking aren't told apart. Wavenumbers are with the slab held still, so by the reduced mass the stretch of a bond to one of its atoms is too low, by up to about half where that atom is much the lighter.", "search": "The learned potential PET-MAD relaxed 112 starts, which were made by docking it at random sites. It then tried 64 changes to the lowest. Another learned potential relaxed 144 more starts. DFT relaxed 6 of the proposed structures. Its state came from none of those searches' starts, but from a second search or a saddle's descent.", "known_errors": ["Against 9 binding energies of H, O and small molecules on Ru, Rh and Ir, derived from measurements, the mean absolute error was 0.33 eV (29% of the mean size) in rev-vdW-DF2, 0.49 (43%) in r²SCAN+rVV10, 0.33 (29%) in optB88-vdW and 0.29 (25%) in RPBE. In rev-vdW-DF2, all of them were too strong. RPBE's error is mostly that of NH₃ and two alkanes, which it binds too weakly or not at all. In rev-vdW-DF2, 7 differences between them of over 0.2 eV (0.61 on average) were 25% off, and 100% had the right sign. So rev-vdW-DF2 missed our pass mark (0.2 eV and 25%, with differences under 50% off and 85% right in sign). Trends between faces are barely tested. No measured case had a halogen, a precursor or a large ligand, or was on Mo or a compound.", "In all 26 whole reactions that were checked against tabulated enthalpies (of metal halides, carbonyls and RuO₄), all four methods put the way from the gaseous precursor to the film too far uphill, by a mean 1.6 to 1.9 eV a molecule (47% to 57% of the mean size). Their spread doesn't show this error, and how it's shared among the steps is unknown.", "A random 75 early fragments were searched again, about three times as hard and from another seed. In rev-vdW-DF2 that found a state over 0.1 eV lower (3% of a mean formation energy) in 6 of them, by at most 0.8 eV. The larger ones among them had had about 50 to 65 starts on PET-MAD, where later ones have 112."], "first_starts_that_became_something_else_on_PET-MAD": {"Mo(CO)* + N*": 1}, "formation_energy_eV": {"reaction": "Mo(solid) + CH4(g) + H2O(g) + NH3(g) → MoN(CO)* + 4.5 H2(g)", "rev-vdW-DF2": 2.07, "r²SCAN+rVV10": 2.36, "optB88-vdW": 1.84, "RPBE": 2.83, "range": "0.99 eV, 44% of their mean size (0.52 eV without RPBE)", "signs": "agree"}, "in_rev-vdW-DF2": {"bonded": "Mo to 4 Mo; C to 1 Mo; N to 1 Mo", "bonds_to_the_slab_Å": {"Mo1–Mo(s)": [2.72, 2.72, 2.8, 2.89], "C2–Mo(s)": [1.92], "N4–Mo(s)": [1.97]}, "own_bonds_Å": {"Mo1–C2": 2.34, "Mo1–O3": 2.27, "C2–O3": 1.22, "Mo1–N4": 1.77}, "bader_charge_e": -0.92, "bader_charges_e": {"Mo1": 0.83, "C2": 0.41, "O3": -1.14, "N4": -1.01}, "work_function_eV": {"clean": 4.15, "with_it": 4.52}, "d_band_centre_of_the_bonded_atoms_when_clean_eV": -0.3, "largest_move_of_a_slab_atom_Å": 0.21, "wavenumbers_cm-1": "73 114 116 171 231 270 405 407 491 533 799 1564", "poses_and_their_eV_above_it_on_the_structures_mesh": [["Mo to 4 Mo; C to 1 Mo; N to 1 Mo", 0.0], ["Mo to 3 Mo and 1 N; C to 2 Mo; O to 2 Mo; N to 1 Mo", 0.19], ["Mo to 3 Mo and 1 N; C to 1 Mo; O to 1 Mo; N to 1 Mo", 0.22], ["Mo to 4 Mo and 1 N; C to 1 Mo; O to 1 Mo; N to 2 Mo", 0.25], ["Mo to 4 Mo and 1 N; N to 2 Mo", 0.29]], "structure_Å": "Mo1 0.00 0.00 1.66; C2 1.66 1.64 1.77; O3 1.35 1.33 2.91; N4 -1.26 -1.25 1.73; Mo(s) 1.59 1.58 -0.15; Mo(s) -1.48 -1.47 -0.21; Mo(s) 1.43 -1.36 -0.21; Mo(s) -1.35 1.43 -0.21"}, "run_times": ["a search for a fragment's poses with the learned potential PET-MAD (112 atoms): 1,130 s on 16 vCPUs (AMD EPYC).", "relaxations with a learned potential, and not DFT (112 atoms): 23 s on one shared H100.", "rev-vdW-DF2 relaxation of a slab, 7 runs (108 to 112 atoms): 56 to 703 s each on 16 vCPUs (AMD EPYC, Intel Xeon).", "rev-vdW-DF2 single point on a slab, with a search for lower electronic states, 3 runs (108 to 112 atoms): 31 to 2,100 s each on 16 vCPUs (AMD EPYC, Intel Xeon).", "r²SCAN+rVV10 single point on a slab, with a search for lower electronic states, 2 runs (108 to 112 atoms): 227 to 674 s each on 16 vCPUs (AMD EPYC, Intel Xeon).", "optB88-vdW single point on a slab, with a search for lower electronic states, 2 runs (108 to 112 atoms): 95 to 193 s each on 16 vCPUs (Intel Xeon).", "RPBE single point on a slab, with a search for lower electronic states, 2 runs (108 to 112 atoms): 61 to 122 s each on 16 vCPUs (AMD EPYC, Intel Xeon).", "rev-vdW-DF2 force constants of an adsorbate by finite differences in the DFT code (112 atoms): 650 s on 16 vCPUs (AMD EPYC)."]}